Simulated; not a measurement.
{"reaction": "[Mn(H₂O)₆]³⁺ + C₅H₇O₂⁻ ⇌ [Mn(C₅H₇O₂)(H₂O)₄]²⁺ + 2 H₂O", "what": "Binding of C₅H₇O₂⁻, to give Mn(III) with 1 × acetylacetonate, at a net charge of +2", "ligand": {"name": "acetylacetonate", "as_a_neutral_molecule": "C₅H₈O₂", "SMILES_without_its_movable_protons,_and_with_its_donors_numbered": "CC(=[O:1])[CH-:3]C(C)=[O:2]"}, "about": "An equilibrium in water at 25 °C and infinite dilution, of the sort that decides what wet etches, cleans and polishes dissolve and keep in solution. A complex here has one central atom, and is given in its lowest form found, with whatever number of bound waters that has. Ions and ligands are crossed to fill series, so many of these species would really precipitate, polymerise or react further, or form too slowly to be seen, and none of that is considered.", "series": ["Binding of C₅H₇O₂⁻, to give M(III) with 1 × acetylacetonate, at a net charge of +2", "Binding of L, with a charge of −1, to give Mn(III) with 1 × L, at a net charge of +2", "Binding of C₅H₇O₂⁻, to give Mn(III) with n × acetylacetonate, at a net charge of +3 − n"], "method": {"solvent": "There are two models of the water, both inside a continuum. The fuller one gives each solute 12 explicit outer waters, beyond any that are bound to its centre. The other has no outer waters. The continuum has no hydrogen bonds, and hydrates small or highly charged ions too weakly, so without outer waters a reaction that neutralises charge is often too favourable by many powers of ten.", "structures": "The learned potential OrbMol-v2, with a cheap continuum and corrections from DFT, searched the number of bound waters, the donors, the protons' places, the shape and the conformation. The lowest forms were then relaxed in B3LYP-D4 by PySCF, in C-PCM water with SMD's radii, with def2-SVP on H to F, def2-TZVP on heavier atoms (less the main groups' f functions), and diffuse functions on N, chalcogens and halogens. They were ranked by their free energy in ωB97M-V, the main method, less 8 kJ/mol for each bound water, which is our estimate of its gain from outer waters. The lowest was given outer waters, as were any close second and any likely form with one or two more bound waters, which may last only among outer ones. The lowest of those was then taken, by that method and the potential's vibrations, or by DFT's own where those were in doubt. It's used in every method. The model with no outer waters uses the form from which that cluster was begun, which needn't be its own lowest. Except under its clusters, a species is described below as it is with no outer waters.", "outer_waters": "The learned potential searched about 250 arrangements of the outer waters on that form, and B3LYP-D4 relaxed the whole of the likeliest cluster in which the solute keeps its protons and ligands. Its vibrations are from one-sided differences of DFT's forces, less the potential's estimate of their anharmonic error. A solute X has the chemical potential of X(H₂O)₁₂, less that of (H₂O)₁₂ at a twelfth of the liquid's concentration. One minimum so stands for the liquid's many arrangements. Bound waters may come off as it relaxes, which leaves more than 12 outer ones, and those further ones are subtracted at water's own chemical potential. The solute's conformation isn't searched again among the waters, so it may keep an inner hydrogen bond that they would really open. A free ligand, or an ion with only water's ligands, usually has the mean of two or three independent searches. Any CCSD(T) value with outer waters is ωB97M-V's, plus what CCSD(T) changes in the reaction without them, in which each proton is for this counted as H₃O⁺ less H₂O. There is none if a species has another form among the waters.", "free_energies": "All methods share the terms for nuclear motion: a rigid rotor with B3LYP-D4's unscaled harmonic vibrations, from differences of its forces, with Grimme's free-rotor entropy for modes under about 100 cm⁻¹. Small imaginary wavenumbers, which waters' nearly free turns often give, count as real. The terms include the spin's multiplicity and the symmetry number, which for a complex and its clusters is that of its donors on the nearest ideal polyhedron, halved if it's chiral and its ligand isn't. A linear complex has the whole molecule's, if that is larger. Other forms, conformers and orbital degeneracy aren't counted. Solutes are at 1 mol/L, and water is the pure liquid.", "stand_ins": "So it searched again, with a closed-shell element standing in for the centre, for the forms of [Mn(C₅H₇O₂)(H₂O)₄]²⁺. DFT relaxed both results with the real element, and the second was taken if it was clearly lower or a new form.", "energies": "Final energies are single points by PySCF, in the def2-TZVPD basis with density fitting, in SMD's continuum of water at 25 °C, with SMD18's radii for Br and I and at least 2 Å for each metal. Elements past Kr have def2's scalar-relativistic core potentials, and there is no other relativity, no spin–orbit coupling and no counterpoise correction. The second continuum is C-PCM, with 1.2 times the van der Waals radii (1.32 Å for H, and at least 2.4 Å for metals) and no surface tensions. The values in a vacuum are on the same structures. There most ions with two or more negative charges don't bind their last electrons, which only the basis holds in. Open shells are unrestricted. Several fillings of the centre's open shell were tried where its levels lie close.", "water": "With outer waters, a water molecule's chemical potential is the step from (H₂O)₁₂ to (H₂O)₁₃, by the means of about 16 searches of each. Without them, it's that of one molecule in the continuum, at 55.34 mol/L.", "properties": "Charges, spins and Wiberg's bond orders are of ωB97M-V's orbitals in SMD, in intrinsic atomic orbitals that are built on the free atoms' Hartree–Fock orbitals. The frontier levels are that calculation's too, where the lowest empty one is often a diffuse state, and the dipole is about the centre of mass.", "tests": "Of 464 species that were searched again with twice the starts, 13 came out over 14 kJ/mol lower with outer waters, which is 2.5 powers of ten in a constant, and 13 as much higher. The largest fall was 25 kJ/mol. Of 925 searches of outer waters on ions that had several, 1 ended over 25 kJ/mol above their middle one, or the lower of two. Such a stray is left out, but wouldn't be noticed in a complex with a ligand, which nearly always has only one. In 189 reactions with no outer waters, ωB97M-V/def2-QZVPPD was 2.9 kJ/mol from the main method on average (4.2% of their free energies' mean size). In 189 reactions with no outer waters, ωB97M-V by Psi4 was 0.9 kJ/mol from the main method on average (1.3% of their free energies' mean size).", "runs": "The runs below include those on rival forms, whose warnings needn't apply to the forms that are used."}, "results": [{"model": "with 12 outer waters", "equation": "[Mn(H₂O)₆]³⁺ + C₅H₇O₂⁻ ⇌ [Mn(C₅H₇O₂)(H₂O)₄]²⁺ + 2 H₂O", "known_error": "Against 553 binding constants that were measured, or follow from measured constants, ωB97M-V's values with 12 outer waters were 2.5 powers of ten off on average (50% of their mean size), with a mean error of +1.8. The other methods' average misses were: PBE0-D3(BJ) 3.3, r²SCAN-D4 2.9, CCSD(T) 2.5 (on 131). Between like-charged cases that differ only in the ion or the ligand, the 2741 changes were off by 67% of their measured mean size, and 92% of the 1754 of a power of ten or more had the right sign. Within one oxidation state, the 2708 changes were off by 67% of their measured mean size, and 92% of the 1736 of a power of ten or more had the right sign. The check of ωB97M-V, whose marks were 2 powers of ten, 50% and 85%, was missed. For the 172 with a ligand that we class, like this one, as binding by two donors, the mean error was +2.3, with a standard deviation of 1.8. For the 51 with this case's charges, the mean error was +0.3, with a standard deviation of 2.1. For the 4 with this ion, the mean error was −0.1. For the 27 with this ligand, the mean error was +2.8, with a standard deviation of 1.5.", "scatter": "Independent searches of one solute's outer waters scatter by about 6 kJ/mol, which here is a standard deviation of about 1.3 in the value.", "log₁₀ K of binding": {"ωB97M-V": 17.0, "PBE0-D3(BJ)": 18.3, "r²SCAN-D4": 17.9}, "agreement": "The 3 methods agree in sign, and span 1.3, or 8% of ωB97M-V's value. They share the structures and the model of the water, whose errors aren't in that spread."}, {"model": "with no outer waters", "equation": "[Mn(H₂O)₆]³⁺ + C₅H₇O₂⁻ ⇌ [Mn(C₅H₇O₂)(H₂O)₄]²⁺ + 2 H₂O", "known_error": "Against 553 binding constants that were measured, or follow from measured constants, ωB97M-V's values with no outer waters were 9.3 powers of ten off on average (185% of their mean size), with a mean error of +9.3. The other methods' average misses were: PBE0-D3(BJ) 10.0, r²SCAN-D4 10.1, LC-ωPBE-D3(BJ) 10.4, CCSD(T) 9.1 (on 188). Between like-charged cases that differ only in the ion or the ligand, the 2741 changes were off by 121% of their measured mean size, and 93% of the 1754 of a power of ten or more had the right sign. Within one oxidation state, the 2708 changes were off by 120% of their measured mean size, and 93% of the 1736 of a power of ten or more had the right sign. The check of ωB97M-V, whose marks were 2 powers of ten, 50% and 85%, was missed. For the 172 with a ligand that we class, like this one, as binding by two donors, the mean error was +9.8, with a standard deviation of 4.6. For the 51 with this case's charges, the mean error was +10.5, with a standard deviation of 5.4. For the 4 with this ion, the mean error was +18.1. For the 27 with this ligand, the mean error was +10.1, with a standard deviation of 3.0.", "log₁₀ K of binding": {"ωB97M-V": 33.0, "PBE0-D3(BJ)": 34.1, "r²SCAN-D4": 35.1, "LC-ωPBE-D3(BJ)": 34.0}, "agreement": "The 4 methods agree in sign, and span 2.1, or 6% of ωB97M-V's value. They share the structures and the model of the water, whose errors aren't in that spread.", "in_another_continuum": {"ωB97M-V in C-PCM": 44.2}}], "free_energy's_parts_kJ_per_mol": {"ωB97M-V energy in a vacuum": -1499.8, "ωB97M-V SMD solvation": 1329.9, "B3LYP-D4 nuclear motion, with spin and symmetry": -18.7, "total with no outer waters": -188.6, "ωB97M-V change to the model with outer waters": 91.3, "total with 12 outer waters": -97.2}, "species": [{"species": "[Mn(H₂O)₆]³⁺", "spin": "quintet", "spins_tried": ["quintet"], "ωB97M-V_⟨S²⟩": 6.028, "coordination_number": 6, "shape": "octahedral", "bonds_to_the_centre": [{"donor": "H₂O", "B3LYP-D4_lengths_Å": [1.959, 1.96, 1.96, 1.968, 2.158, 2.159], "ωB97M-V_bond_orders": [0.37, 0.37, 0.37, 0.36, 0.2, 0.19]}], "ωB97M-V_charges_e": {"Mn": 1.8, "H₂O, on average": 0.2}, "ωB97M-V_spin_on_the_centre": 3.86, "most_positive_proton": {"on": "O", "ωB97M-V_charge_e": 0.467, "B3LYP-D4_bond_length_Å": 0.977}, "ωB97M-V_levels_eV": {"highest filled": -11.719, "lowest empty": -2.936}, "ωB97M-V_dipole_D": 3.14, "ωB97M-V_SMD_solvation_energy_kJ_per_mol": -1987.3, "B3LYP-D4_zero_point_energy_kJ_per_mol": 394.2, "symmetry_number": 24, "searched": {"relaxations by the learned potential": 264, "constitutions ranked by DFT": 7, "forms that DFT began to relax": 6}, "its_clusters_with_outer_waters": [{"hydrogen_bonds_given_to_the_outer_waters": 12, "hydrogen_bonds_taken_from_them": 2, "ωB97M-V_charge_on_them_e": 1.04, "B3LYP-D4_bonds_to_the_centre_Å": {"H₂O": [1.926, 1.937, 1.943, 1.98, 2.192, 2.28]}, "ωB97M-V_chemical_potential_less_that_with_no_outer_waters_kJ_per_mol": -107.9}, {"hydrogen_bonds_given_to_the_outer_waters": 11, "hydrogen_bonds_taken_from_them": 2, "ωB97M-V_charge_on_them_e": 0.99, "B3LYP-D4_bonds_to_the_centre_Å": {"H₂O": [1.933, 1.938, 1.944, 1.977, 2.217, 2.255]}, "ωB97M-V_chemical_potential_less_that_with_no_outer_waters_kJ_per_mol": -108.4}, {"hydrogen_bonds_given_to_the_outer_waters": 12, "hydrogen_bonds_taken_from_them": 1, "ωB97M-V_charge_on_them_e": 1.03, "B3LYP-D4_bonds_to_the_centre_Å": {"H₂O": [1.927, 1.945, 1.957, 1.99, 2.166, 2.262]}, "ωB97M-V_chemical_potential_less_that_with_no_outer_waters_kJ_per_mol": -102.8}]}, {"species": "C₅H₇O₂⁻", "spin": "singlet", "ωB97M-V_most_negative_donor's_charge_e": -0.73, "ωB97M-V_levels_eV": {"highest filled": -7.917, "lowest empty": 1.159}, "ωB97M-V_dipole_D": 3.38, "ωB97M-V_SMD_solvation_energy_kJ_per_mol": -252.1, "B3LYP-D4_zero_point_energy_kJ_per_mol": 285.4, "symmetry_number": 1, "searched": {"relaxations by the learned potential": 176, "constitutions ranked by DFT": 1, "forms that DFT began to relax": 3}, "its_clusters_with_outer_waters": [{"hydrogen_bonds_given_to_the_outer_waters": 0, "hydrogen_bonds_taken_from_them": 6, "ωB97M-V_charge_on_them_e": -0.41, "ωB97M-V_chemical_potential_less_that_with_no_outer_waters_kJ_per_mol": -14.3}, {"hydrogen_bonds_given_to_the_outer_waters": 0, "hydrogen_bonds_taken_from_them": 5, "ωB97M-V_charge_on_them_e": -0.37, "ωB97M-V_chemical_potential_less_that_with_no_outer_waters_kJ_per_mol": -11.1}, {"hydrogen_bonds_given_to_the_outer_waters": 0, "hydrogen_bonds_taken_from_them": 5, "ωB97M-V_charge_on_them_e": -0.37, "ωB97M-V_chemical_potential_less_that_with_no_outer_waters_kJ_per_mol": -7.1}]}, {"species": "[Mn(C₅H₇O₂)(H₂O)₄]²⁺", "spin": "quintet", "spins_tried": ["quintet"], "ωB97M-V_⟨S²⟩": 6.058, "coordination_number": 6, "shape": "octahedral", "opposite_each_other": ["H₂O and H₂O", "H₂O and carbonyl O of C₅H₇O₂", "H₂O and carbonyl O of C₅H₇O₂"], "bonds_to_the_centre": [{"donor": "carbonyl O of C₅H₇O₂", "B3LYP-D4_lengths_Å": [1.875, 1.876], "ωB97M-V_bond_orders": [0.51, 0.51]}, {"donor": "H₂O", "B3LYP-D4_lengths_Å": [2.018, 2.038, 2.219, 2.221], "ωB97M-V_bond_orders": [0.28, 0.26, 0.16, 0.16]}], "ωB97M-V_charges_e": {"Mn": 1.71, "C₅H₇O₂": -0.26, "H₂O, on average": 0.14}, "ωB97M-V_spin_on_the_centre": 3.91, "most_positive_proton": {"on": "O", "ωB97M-V_charge_e": 0.455, "B3LYP-D4_bond_length_Å": 0.974}, "ωB97M-V_levels_eV": {"highest filled": -9.672, "lowest empty": -1.869}, "ωB97M-V_dipole_D": 12.66, "ωB97M-V_SMD_solvation_energy_kJ_per_mol": -847.8, "B3LYP-D4_zero_point_energy_kJ_per_mol": 552.7, "symmetry_number": 2, "searched": {"relaxations by the learned potential": 440, "constitutions ranked by DFT": 43, "forms that DFT began to relax": 17}, "B3LYP-D4_harmonic_wavenumbers_cm⁻¹": "46i 34 47 58 86 92 99 107 122 139 148 164 165 172 185 195 219 249 258 269 292 294 353 362 398 408 434 455 481 490 516 526 563 617 674 692 694 733 824 964 972 1024 1028 1034 1049 1200 1310 1317 1351 1353 1413 1413 1426 1427 1553 1558 1569 1573 1578 1587 3040 3040 3116 3117 3173 3173 3244 3711 3716 3744 3747 3786 3791 3822 3824", "B3LYP-D4_atoms_Å": "Mn 0.000 0.000 0.000; C -3.802 -0.243 -1.741; C -2.609 0.418 -1.129; O -1.650 -0.386 -0.804; C -2.556 1.802 -0.934; C -1.450 2.451 -0.377; C -1.423 3.934 -0.194; O -0.381 1.837 0.016; H -4.582 0.484 -1.995; H -3.485 -0.787 -2.646; H -4.199 -0.991 -1.035; H -3.411 2.402 -1.238; H -2.346 4.404 -0.554; H -1.279 4.161 0.875; H -0.555 4.347 -0.733; O 1.068 0.184 -1.936; O 0.403 -1.977 -0.036; O -0.788 -0.215 2.065; O 1.811 0.352 0.865; H 1.757 -0.476 -2.120; H 1.478 1.047 -2.113; H -0.361 -2.580 0.012; H 1.063 -2.306 0.600; H -0.383 -0.894 2.630; H -0.799 0.597 2.598; H 1.925 0.051 1.784; H 2.599 0.059 0.374", "its_clusters_with_outer_waters": [{"hydrogen_bonds_given_to_the_outer_waters": 7, "hydrogen_bonds_taken_from_them": 2, "ωB97M-V_charge_on_them_e": 0.56, "B3LYP-D4_bonds_to_the_centre_Å": {"carbonyl O of C₅H₇O₂": [1.902, 1.912], "H₂O": [1.945, 1.969, 2.226, 2.261]}, "ωB97M-V_chemical_potential_less_that_with_no_outer_waters_kJ_per_mol": -43.9}], "the_first_cluster's_B3LYP-D4_atoms_Å": "Mn 0.000 0.000 0.000; C -3.482 0.200 -2.366; C -2.288 0.712 -1.623; O -1.571 -0.194 -1.055; C -2.000 2.082 -1.569; C -0.906 2.614 -0.880; C -0.653 4.089 -0.854; O -0.054 1.899 -0.220; H -4.059 1.011 -2.824; H -3.146 -0.505 -3.143; H -4.119 -0.367 -1.668; H -2.663 2.769 -2.090; H -1.354 4.634 -1.497; H -0.752 4.448 0.184; H 0.383 4.287 -1.169; O 1.304 -0.241 -1.831; O 0.029 -1.939 0.143; O -1.270 0.108 1.825; O 1.669 0.216 1.023; H 1.671 -1.156 -1.910; H 2.073 0.349 -1.855; H -0.812 -2.473 0.266; H 0.833 -2.453 0.478; H -0.905 -0.362 2.617; H -1.518 1.025 2.123; H 1.639 0.442 1.999; H 2.485 -0.346 0.875; O 2.372 -2.777 -1.966; H 2.087 -3.388 -2.663; H 2.209 -3.238 -1.123; O 0.836 -3.618 3.367; H 0.045 -4.169 3.111; H 1.259 -4.087 4.102; O -1.919 2.618 2.536; H -2.236 2.706 3.447; H -0.992 2.964 2.544; O -0.187 -1.171 3.974; H 0.191 -2.073 3.796; H -0.735 -1.261 4.769; O -1.316 -4.994 2.506; H -2.021 -5.100 3.164; H -1.704 -4.421 1.801; O 4.827 -1.548 -1.682; H 4.852 -0.746 -2.226; H 4.002 -2.016 -1.949; O 1.580 0.829 3.593; H 2.419 0.709 4.062; H 0.977 0.107 3.903; O 3.873 -1.213 0.815; H 4.553 -0.952 1.455; H 4.316 -1.259 -0.074; O 2.091 -3.294 0.948; H 2.812 -2.631 1.040; H 1.778 -3.493 1.863; O 0.746 3.181 2.285; H 1.081 2.446 2.840; H 0.711 2.800 1.388; O -3.631 -1.207 1.296; H -4.095 -1.334 2.138; H -2.827 -0.678 1.519; O -2.183 -3.316 0.510; H -2.547 -3.717 -0.295; H -2.826 -2.604 0.784"}], "run_times": ["a search by a learned potential (OrbMol-v2, with a cheap continuum), with single points by B3LYP-D4 in C-PCM water in PySCF, 3 runs (3 to 22 atoms): 18 to 271 s each on 8 vCPUs (AMD EPYC).", "relaxation of the likeliest forms by B3LYP-D4 in C-PCM water, in PySCF (22 atoms): 941 s on 8 vCPUs (AMD EPYC).", "a search by a learned potential (OrbMol-v2, with a cheap continuum), with single points and forces by B3LYP-D4 in C-PCM water in PySCF (22 atoms): 179 s on 8 vCPUs (Intel Xeon).", "relaxation of the likeliest forms by B3LYP-D4 in C-PCM water, in PySCF, 2 runs (3 to 14 atoms): 17 to 129 s each on 4 vCPUs (AMD EPYC).", "vibrations by B3LYP-D4 in C-PCM water, in PySCF, 2 runs (3 to 14 atoms): 5 to 218 s each on 4 vCPUs (AMD EPYC).", "def2-TZVPD single points in PySCF, in four functionals in SMD water, and in ωB97M-V also in C-PCM and a vacuum, 9 runs (3 to 27 atoms): 11 to 2,562 s each on 4 vCPUs (AMD EPYC, Intel Xeon).", "vibrations by B3LYP-D4 in C-PCM water, in PySCF, 2 runs (19 to 27 atoms): 348 to 1,496 s each on 16 vCPUs (AMD EPYC).", "a search of outer waters by a learned potential (OrbMol-v2, with a cheap continuum), 7 runs (50 to 63 atoms): 849 to 1,459 s each on 32 vCPUs (AMD EPYC, Intel Xeon).", "relaxation with outer waters by B3LYP-D4 in C-PCM water, in PySCF, 6 runs (50 to 55 atoms): 524 to 1,236 s each on 16 vCPUs (AMD EPYC).", "vibrations with outer waters by B3LYP-D4 in C-PCM water, in PySCF, 20 runs (50 to 63 atoms): 952 to 3,129 s each on 32 vCPUs (AMD EPYC, Intel Xeon).", "def2-TZVPD single points in PySCF, in three functionals in SMD water, 6 runs (50 to 55 atoms): 1,127 to 1,653 s each on 16 vCPUs (AMD EPYC).", "a search by a learned potential (OrbMol-v2, with a cheap continuum), with single points and forces by B3LYP-D4 in C-PCM water in PySCF (33 atoms): 627 s on 16 vCPUs (Intel Xeon).", "relaxation of the likeliest forms by B3LYP-D4 in C-PCM water, in PySCF, 2 runs (30 atoms): 1,295 to 1,505 s each on 16 vCPUs (AMD EPYC, Intel Xeon).", "a search by a learned potential (OrbMol-v2, with a cheap continuum and a closed-shell stand-in for the centre), with single points and forces by B3LYP-D4 in C-PCM water in PySCF (30 atoms): 1,209 s on 16 vCPUs (AMD EPYC).", "relaxation with outer waters by B3LYP-D4 in C-PCM water, in PySCF (63 atoms): 1,958 s on 32 vCPUs (AMD EPYC).", "def2-TZVPD single points in PySCF, in three functionals in SMD water (63 atoms): 1,632 s on 32 vCPUs (AMD EPYC)."]}